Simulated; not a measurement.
{"formula": "LiBaCl3", "space_group": "Pm-3m", "property": "band gap", "method": {"name": "HSE06, without phonons or spin–orbit coupling, but for the values that name the coupling", "program": "dft"}, "structure": {"cell": {"a": 4.863}, "sites": [["Li", "1a", 0, 0, 0], ["Ba", "1b", 0.5, 0.5, 0.5], ["Cl", "3d", 0.5, 0, 0]], "relaxed_in": "r²SCAN", "starting_structure": "a calculated one from the Alexandria database"}, "values": {"band_gap_eV": 5.56, "gap_type": "indirect", "valence_top_at": "R", "conduction_bottom_at": "Γ", "least_direct_gap_eV": 5.64, "least_direct_gap_at": "Γ", "band_gap_with_spin_orbit_eV": 5.53}, "ground_state": {"method": "r²SCAN", "program": "dft", "energy_above_hull_meV_per_atom": 56, "band_gap_eV": 4.82, "magnetic_order": "none"}, "notes_on_the_results": {"notes": ["The gap with spin–orbit coupling is HSE06's, less the 0.03 eV that the coupling takes from the gap in r²SCAN on this structure."], "on_the_method": {"known_error": "In our tests on ten ionic halides to which it gave 4 to 6 eV, HSE06 was 1.1 to 2.6 eV narrower than the measured band gap."}}, "run_times": {"this_property": ["HSE06 single point with band energies (5 atoms, 54 k-points, bands at 2 k-points): 5 s on 16 vCPUs (AMD EPYC).", "r²SCAN+SOC single point with band energies (5 atoms, 5×5×5 k-mesh, with a search for the band edges over many further k-points): 4 s on 16 vCPUs (AMD EPYC).", "Together these used 2.4 vCPU-minutes.", "Of these, the runs added for a study of the band edges with spin–orbit coupling (methods run: r²SCAN+SOC) used 64 vCPU-seconds.", "A calculation may also rest on runs that weren't added for it."]}}